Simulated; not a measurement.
{"material": "amorphous SiO₂/largely crystalline HfO₂ with an oxide layer of 50% La and 50% Pr", "family": "dipole layers between amorphous silica and largely crystalline hafnia", "design": {"dopant": "Pr", "codopant": "La", "share": 50}, "added_cations_1e14_per_cm2": {"La": 3.63, "Pr": 3.63}, "method": "Learned potentials made this structure. NEP89 quenched the two films, and PET-MAD relaxed them, and then, with every mass set to 25 u, melted the middle of the stack at 5000 K, held it at 3200 K for 4.5 ps, cooled it to 1400 K in 9 ps and then to 100 K, and relaxed it. r²SCAN in our DFT code at 500 eV (PAW, Γ point, dipole correction) then relaxed it for up to 12 steps, towards 0.12 eV/Å. Atoms tagged 0 stayed where the potentials put them, and those tagged 2 moved as one body. The undoped stacks' and crystalline oxides' values were calculated beforehand in our DFT code, with the same PAW files. A threshold shift is the vacuum step of a blank, which is the same stack with a layer of HfO₂, less this stack's. The learned potential is poor for open 4f shells, so it melted La in place of Pr, and only the DFT relaxation tells the two apart. There Pr is trivalent, with its 4f electrons held in the core, so their levels are left out of the gap.", "check_against_measurements": "This method missed its check: for six elements, differences between mean shifts were 0.32 V off, where 0.25 was allowed and predicting no change gives 0.44. That supports a large change's direction, and not its size. The other quantities are unchecked. No measured shift was compared for Pr.", "limits": "There is no silicon channel, gate metal or fixed charge, and the layer was put at the interface by hand. The potentials have no explicit long-range electrostatics. PET-MAD's energies favour large dipoles more than r²SCAN's do, so it probably exaggerates differences between layers. The slab's free faces can set its gap. The melt's height is fixed by an assumed volume for each oxide, which the added thickness mostly repeats.", "note": "This is one small glass. Its step scatters from glass to glass by 0.6 to 1.2 V, depending on the layer, so only the mean of many is a prediction. A state's shares are as our DFT code divides it among the atoms, and another division would give other shares.", "caution": "Some of these results are doubtful; see the notes after them.", "zero_of_the_shifts": "The blank only adds HfO₂ to HfO₂, which should shift nothing, yet its vacuum step lies 0.26 ± 0.05 V from that of the stack with no layer, for an unknown cause. So the zero of these shifts is unsure by about that much, and those from the blank were mostly more negative than the measured ones.", "threshold_shift_of_all_cells_V": {"mean": -0.665, "standard_error": 0.074, "cells": 126, "mean_from_the_stack_with_no_layer": -0.4}, "r2SCAN": {"vacuum_step_hafnia_less_silica_eV": -3.212, "slab_gap_eV": 2.993, "highest_filled_state_shares": {"O": 0.95, "Si": 0.02, "Hf": 0.0, "La": 0.01, "Pr": 0.01}, "lowest_empty_state_shares": {"O": 0.39, "Si": 0.0, "Hf": 0.61, "La": 0.0, "Pr": 0.0}, "threshold_shift_V": 1.435, "largest_force_left_eV_per_angstrom": 0.096, "dopants": {"La": {"effective_coordination_number": 5.18, "oxygen_bond_angstrom": 2.422, "share_of_its_oxygens_on_Si": 0.5, "share_of_its_oxygens_on_Hf": 0.62}, "Pr": {"effective_coordination_number": 5.06, "oxygen_bond_angstrom": 2.392, "share_of_its_oxygens_on_Si": 0.59, "share_of_its_oxygens_on_Hf": 0.29}}, "Si_O_Si_bridges": 39, "oxygens_on_one_Si": 18, "O_O_bonds": 0}, "structure_from_the_learned_potentials": {"cell_angstrom": [10.5, 10.5, 30.0], "elements": "O O Si O Si Si Si O O O O Si O O O O O O O Si O Si O Si O Si Si O O Si O Si O O O O O Si O O Si O Si Si O O Si O O O O Si Si O O O Si O Si O O O O O O O O Si O Si Si O O O O O Hf O O Hf Hf Hf O O Hf O O O O O Hf O O Hf Hf Hf Hf O O O O O Hf O Hf O O O Hf O O O O O O O Hf Hf Hf Hf Hf O Hf Hf O O O O O O Hf O O Hf O O O Hf O O Hf O O O O O O La O O O Pr Pr La O O O La La O O Pr O Pr", "tags": "10101110010010010110101010010010010000111011101000000100111001110110001011212111111121122221121212111121122121122222111111212111111121111221111111111111111111111111", "positions_angstrom": [[5.233, 2.846, 11.774], [4.858, 1.587, 7.609], [4.775, 6.6, 9.469], [4.294, 5.002, 6.687], [9.988, 5.727, 17.753], [4.814, 1.317, 11.236], [4.031, 1.063, 14.008], [9.667, 4.363, 6.092], [8.791, 8.791, 8.235], [3.873, 0.682, 12.434], [9.619, 6.216, 7.755], [8.195, 3.984, 6.712], [3.728, 5.638, 10.247], [8.882, 0.385, 5.14], [7.023, 5.058, 6.356], [3.871, 4.915, 12.822], [2.601, 3.229, 5.876], [5.094, 5.493, 17.339], [9.195, 0.426, 9.734], [2.325, 1.642, 5.977], [1.865, 4.106, 11.354], [7.65, 1.052, 5.986], [2.39, 4.95, 14.848], [9.894, 7.629, 8.491], [6.178, 3.024, 17.158], [5.708, 5.776, 6.944], [1.197, 8.036, 6.216], [4.8, 4.105, 15.199], [0.794, 8.129, 7.813], [0.125, 5.529, 6.661], [5.688, 7.239, 10.634], [8.999, 10.402, 8.241], [2.305, 1.253, 7.58], [7.564, 3.288, 10.728], [0.942, 1.291, 5.234], [7.701, 0.554, 7.538], [5.988, 5.991, 8.532], [3.509, 1.893, 8.486], [7.687, 7.615, 12.138], [6.537, 5.245, 12.223], [2.866, 5.351, 11.576], [0.524, 9.231, 5.363], [7.015, 6.502, 11.224], [5.906, 4.441, 16.357], [10.13, 2.246, 15.302], [8.339, 3.732, 8.309], [3.57, 4.058, 14.162], [3.242, 3.494, 8.496], [4.696, 9.592, 7.052], [5.389, 7.23, 6.282], [7.774, 2.646, 5.933], [4.857, 0.524, 6.351], [4.173, 8.086, 6.96], [10.047, 4.007, 10.166], [3.883, 7.493, 8.454], [3.593, 0.827, 5.368], [8.504, 4.261, 9.803], [7.122, 5.194, 15.648], [0.272, 3.844, 11.614], [1.544, 5.079, 7.321], [6.196, 0.616, 5.453], [7.517, 2.989, 13.275], [6.146, 0.496, 11.032], [10.176, 7.495, 10.056], [0.556, 6.672, 5.595], [5.49, 1.067, 14.607], [6.333, 4.511, 19.458], [10.387, 0.167, 5.72], [2.803, 8.039, 6.099], [2.924, 4.26, 7.091], [6.653, 3.599, 12.077], [10.269, 0.291, 7.331], [7.373, 6.459, 20.367], [8.537, 0.95, 22.058], [6.142, 4.443, 23.036], [2.321, 9.654, 18.354], [1.868, 6.189, 24.013], [5.069, 6.185, 21.486], [9.223, 4.35, 18.185], [1.444, 6.055, 20.394], [8.321, 4.573, 19.951], [2.647, 6.978, 14.222], [0.507, 1.069, 20.297], [0.628, 7.927, 20.805], [9.553, 0.941, 23.79], [8.764, 1.146, 17.988], [3.239, 0.724, 20.242], [6.141, 0.942, 23.043], [8.339, 2.69, 24.137], [3.197, 7.941, 23.974], [7.03, 6.195, 22.418], [7.777, 9.589, 20.46], [7.689, 2.536, 20.294], [1.868, 9.686, 24.016], [4.096, 8.005, 22.125], [7.031, 2.692, 22.418], [2.009, 2.45, 19.843], [8.337, 6.185, 24.133], [7.606, 9.028, 15.688], [0.97, 5.999, 18.414], [9.106, 7.087, 18.058], [10.049, 9.527, 19.284], [9.554, 4.441, 23.778], [3.738, 3.105, 18.923], [5.628, 2.637, 19.125], [3.193, 0.939, 23.964], [0.116, 2.683, 23.074], [3.269, 8.305, 20.285], [7.031, 9.693, 22.421], [8.417, 4.403, 22.039], [2.698, 6.132, 22.147], [8.336, 9.687, 24.144], [0.115, 6.188, 23.077], [0.115, 9.687, 23.086], [6.14, 7.943, 23.045], [0.828, 4.436, 24.85], [4.145, 4.422, 22.224], [4.108, 0.924, 22.151], [2.6, 9.321, 16.328], [10.469, 1.503, 17.026], [4.415, 9.664, 19.027], [5.81, 0.674, 18.859], [9.553, 7.941, 23.786], [9.116, 7.839, 20.063], [3.195, 4.443, 23.962], [1.309, 8.439, 14.347], [5.622, 8.117, 18.86], [2.606, 9.746, 22.186], [9.0, 6.878, 14.304], [4.462, 9.787, 16.98], [5.276, 6.26, 19.272], [5.13, 9.712, 21.482], [0.827, 0.941, 24.86], [8.941, 0.664, 19.965], [9.828, 5.892, 20.33], [10.488, 2.381, 12.25], [1.312, 4.101, 20.581], [1.867, 2.688, 24.011], [0.826, 7.935, 24.858], [8.543, 7.871, 22.094], [1.503, 9.644, 20.198], [5.177, 2.705, 21.362], [1.301, 2.633, 17.951], [2.828, 2.69, 22.141], [8.017, 5.769, 10.174], [3.159, 2.506, 14.046], [3.337, 5.775, 19.439], [6.565, 0.395, 16.462], [9.712, 9.936, 12.988], [10.388, 5.643, 16.208], [2.979, 0.112, 14.786], [8.31, 0.858, 11.66], [9.768, 8.201, 15.879], [10.148, 7.57, 12.236], [2.116, 6.648, 12.212], [4.397, 7.701, 14.211], [2.592, 7.331, 16.345], [2.662, 4.964, 17.258], [0.836, 0.708, 13.686], [10.192, 5.015, 12.579], [0.696, 10.314, 16.274], [6.667, 7.36, 14.35], [3.745, 1.4, 9.997], [9.137, 4.391, 14.541]]}, "structure_after_r2SCAN": {"cell_angstrom": [10.5, 10.5, 30.0], "elements": "O O Si O Si Si Si O O O O Si O O O O O O O Si O Si O Si O Si Si O O Si O Si O O O O O Si O O Si O Si Si O O Si O O O O Si Si O O O Si O Si O O O O O O O O Si O Si Si O O O O O Hf O O Hf Hf Hf O O Hf O O O O O Hf O O Hf Hf Hf Hf O O O O O Hf O Hf O O O Hf O O O O O O O Hf Hf Hf Hf Hf O Hf Hf O O O O O O Hf O O Hf O O O Hf O O Hf O O O O O O La O O O Pr Pr La O O O La La O O Pr O Pr", "tags": "10101110010010010110101010010010010000111011101000000100111001110110001011212111111121122221121212111121122121122222111111212111111121111221111111111111111111111111", "positions_angstrom": [[5.222, 2.928, 11.792], [4.858, 1.587, 7.609], [4.792, 6.625, 9.472], [4.294, 5.002, 6.687], [10.033, 5.748, 17.854], [4.821, 1.382, 11.286], [4.01, 1.138, 14.086], [9.667, 4.363, 6.092], [8.791, 8.791, 8.235], [3.883, 0.77, 12.511], [9.619, 6.216, 7.755], [8.195, 3.984, 6.712], [3.773, 5.682, 10.32], [8.882, 0.385, 5.14], [7.023, 5.058, 6.356], [3.888, 4.955, 12.915], [2.601, 3.229, 5.876], [5.198, 5.564, 17.477], [9.22, 0.429, 9.728], [2.325, 1.642, 5.977], [1.872, 4.189, 11.417], [7.65, 1.052, 5.986], [2.338, 5.038, 14.9], [9.894, 7.629, 8.491], [6.215, 3.1, 17.256], [5.708, 5.776, 6.944], [1.197, 8.036, 6.216], [4.676, 4.187, 15.407], [0.794, 8.129, 7.813], [0.125, 5.529, 6.661], [5.727, 7.305, 10.602], [8.999, 10.402, 8.241], [2.305, 1.253, 7.58], [7.567, 3.323, 10.743], [0.942, 1.291, 5.234], [7.701, 0.554, 7.538], [5.988, 5.991, 8.532], [3.509, 1.893, 8.486], [7.706, 7.635, 12.147], [6.526, 5.308, 12.214], [2.901, 5.411, 11.646], [0.524, 9.231, 5.363], [7.031, 6.542, 11.203], [5.918, 4.502, 16.435], [10.093, 2.356, 15.425], [8.339, 3.732, 8.309], [3.531, 4.131, 14.256], [3.242, 3.494, 8.496], [4.696, 9.592, 7.052], [5.389, 7.23, 6.282], [7.774, 2.646, 5.933], [4.857, 0.524, 6.351], [4.173, 8.086, 6.96], [10.05, 4.014, 10.193], [3.883, 7.493, 8.454], [3.593, 0.827, 5.368], [8.512, 4.28, 9.797], [7.09, 5.222, 15.618], [0.276, 3.924, 11.645], [1.544, 5.079, 7.321], [6.196, 0.616, 5.453], [7.521, 3.084, 13.296], [6.17, 0.571, 11.161], [10.17, 7.493, 10.062], [0.556, 6.672, 5.595], [5.449, 1.163, 14.741], [6.398, 4.539, 19.621], [10.387, 0.167, 5.72], [2.803, 8.039, 6.099], [2.924, 4.26, 7.091], [6.65, 3.662, 12.085], [10.269, 0.291, 7.331], [7.44, 6.488, 20.51], [8.601, 0.974, 22.198], [6.201, 4.463, 23.17], [2.331, 9.671, 18.477], [1.926, 6.21, 24.147], [5.125, 6.207, 21.624], [9.266, 4.384, 18.32], [1.52, 6.082, 20.496], [8.383, 4.594, 20.086], [2.658, 7.065, 14.286], [0.55, 1.118, 20.444], [0.695, 7.947, 20.94], [9.611, 0.961, 23.925], [8.791, 1.175, 18.131], [3.275, 0.74, 20.377], [6.199, 0.963, 23.177], [8.397, 2.711, 24.271], [3.256, 7.961, 24.108], [7.089, 6.216, 22.552], [7.826, 9.617, 20.614], [7.747, 2.556, 20.443], [1.926, 9.707, 24.15], [4.144, 8.03, 22.249], [7.09, 2.712, 22.552], [2.064, 2.482, 19.935], [8.395, 6.205, 24.267], [7.62, 9.049, 15.73], [1.017, 5.969, 18.527], [9.193, 7.133, 18.188], [10.099, 9.556, 19.448], [9.613, 4.462, 23.912], [3.811, 3.139, 19.077], [5.695, 2.678, 19.212], [3.252, 0.959, 24.098], [0.175, 2.703, 23.208], [3.313, 8.342, 20.422], [7.09, 9.713, 22.555], [8.484, 4.428, 22.178], [2.75, 6.152, 22.284], [8.395, 9.707, 24.278], [0.174, 6.209, 23.211], [0.173, 9.707, 23.22], [6.199, 7.963, 23.179], [0.886, 4.456, 24.984], [4.191, 4.44, 22.349], [4.161, 0.948, 22.279], [2.586, 9.382, 16.423], [10.461, 1.597, 17.135], [4.439, 9.699, 19.116], [5.83, 0.709, 18.957], [9.612, 7.961, 23.92], [9.188, 7.858, 20.202], [3.254, 4.463, 24.096], [1.309, 8.519, 14.482], [5.664, 8.162, 19.018], [2.658, 9.767, 22.328], [9.042, 6.909, 14.326], [4.461, 9.814, 17.093], [5.341, 6.292, 19.402], [5.182, 9.735, 21.642], [0.886, 0.961, 24.994], [8.999, 0.691, 20.093], [9.894, 5.912, 20.467], [10.482, 2.486, 12.348], [1.414, 4.13, 20.724], [1.925, 2.708, 24.145], [0.885, 7.956, 24.992], [8.607, 7.887, 22.235], [1.55, 9.681, 20.32], [5.232, 2.722, 21.499], [1.357, 2.654, 18.066], [2.88, 2.711, 22.293], [8.025, 5.792, 10.163], [3.135, 2.577, 14.14], [3.406, 5.814, 19.565], [6.562, 0.389, 16.532], [9.726, 10.039, 12.984], [10.364, 5.69, 16.297], [2.971, 0.176, 14.881], [8.359, 0.978, 11.635], [9.79, 8.19, 15.956], [10.165, 7.652, 12.237], [2.164, 6.721, 12.285], [4.413, 7.743, 14.326], [2.588, 7.389, 16.448], [2.74, 5.064, 17.305], [0.794, 0.783, 13.799], [10.177, 5.109, 12.578], [0.668, 10.393, 16.402], [6.728, 7.392, 14.319], [3.786, 1.423, 10.013], [9.145, 4.454, 14.528]]}, "notes_on_the_results": {"known_limit": "Where our DFT code holds a lanthanide's 4f shell in the core, it uses pslibrary's PAW files with an added f projector. That projector was set by agreement with VASP, so a repeat in VASP isn't wholly independent. "}, "run_times": ["melt and quench of 2 cells with the learned potential PET-MAD, 64 runs (164 atoms): 2,612 to 6,873 s each on 4 vCPUs (AMD EPYC, Intel Xeon).", "r²SCAN relaxation in our DFT code, 126 runs (164 atoms): 172 to 1,145 s each on 16 vCPUs (AMD EPYC, Intel Xeon).", "HSE06 single point in our DFT code, 4 runs (164 atoms): 485 to 807 s each on 16 vCPUs (AMD EPYC, Intel Xeon)."]}